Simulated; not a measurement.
{"formula": "Ba8PdAgAu2", "space_group": "P2/m", "property": "relaxed structure and formation energy", "method": {"name": "r²SCAN", "program": "dft", "known_error": "On alloys and other crystals with few anions or none in our tests, it missed measured formation enthalpies by 0.05 eV per atom and volumes by 1.5% on average. Its competing phases and elements may have used any of our builds. Put on one zero, their energies agreed within 0.13 meV per atom in nine of ten, but about one magnetic run in fifty ended in another state."}, "notes": ["A learned potential took the relaxation's first steps, and DFT finished it. No distortion of lower symmetry was looked for, except any that an order of spins or orbitals brings, so the crystal may be unstable against one.", "The values with spin–orbit coupling rest on a further run, with no atom moved. All the others leave it out.", "The hull is built from a list of measured and predicted phases of these elements, in the same method. Most of those were relaxed by a learned potential and then loosely by DFT, which in a few left the potential's cell as it was.", "In our tests the cohesive energies of 22 transition metals missed by 0.4 eV per atom on average, and a compound carries its elements' errors in proportion.", "The states at the Fermi level are averaged over about 0.1 eV.", "A label such as Ba1 counts that element's sites, in the structure's order.", "The formation energy is relative to bcc Ba, fcc Pd (ferromagnetic in r²SCAN, unlike the real metal; the moments lower that metal by about 10 meV per Pd atom), fcc Ag and fcc Au.", "Our list of phases has no other structure of this formula, so none was compared."], "structure": {"cell": {"a": 7.694, "b": 9.67, "c": 7.869, "beta": 90.09}, "sites": [["Ba", "2m", 0.2725, 0, 0.6874], ["Ba", "2n", 0.2829, 0.5, 0.6749], ["Ba", "4o", 0.2194, 0.2383, 0.1802], ["Pd", "1a", 0, 0, 0], ["Ag", "1b", 0, 0.5, 0], ["Au", "2l", 0.5, 0.2465, 0.5]], "relaxed_in": "r²SCAN", "before_relaxation": {"source": "a calculated one from the Alexandria database", "space_group": "P2/m", "cell": {"a": 7.672, "b": 9.729, "c": 7.936, "beta": 90.14}, "sites": [["Ba", "2m", 0.2622, 0, 0.679], ["Ba", "2n", 0.2721, 0.5, 0.6673], ["Ba", "4o", 0.2293, 0.2382, 0.1722], ["Pd", "1a", 0, 0, 0], ["Ag", "1b", 0, 0.5, 0], ["Au", "2l", 0.5, 0.247, 0.5]]}}, "values": {"formation_energy_eV_per_atom": -0.429, "energy_above_hull_meV_per_atom": 14, "cohesive_energy_eV_per_atom": 2.94, "band_gap_eV": 0.0, "states_at_fermi_level_per_eV_per_atom": 0.79, "unenhanced_sommerfeld_coefficient_mJ_per_K2_per_mol_of_atoms": 1.85, "density_g_per_cm3": 4.84, "volume_Å3_per_atom": 48.78, "magnetic_order": "none", "formation_energy_with_spin_orbit_eV_per_atom": -0.427, "band_gap_with_spin_orbit_eV": 0.0, "states_at_fermi_level_with_spin_orbit_per_eV_per_atom": 0.79, "dimensions_of_bonding": 3, "is_polar": false, "nearest_neighbours_Å": {"Ba–Pd": 3.19, "Ba–Au": 3.27, "Ba–Ag": 3.35}, "neighbours": {"Ba1": "1 Pd at 3.23 Å and 2 Au at 3.31 Å", "Ba2": "2 Au at 3.27 Å and 1 Ag at 3.36 Å", "Ba3": "1 Pd at 3.19 Å, 1 Au at 3.31 Å and 1 Ag at 3.35 Å", "Pd": "6 Ba (4 at 3.19 and 2 at 3.23 Å) [octahedron]", "Ag": "6 Ba (4 at 3.35 and 2 at 3.36 Å) [octahedron, angles 82 to 98°]", "Au": "6 Ba (2 at 3.27 and 4 at 3.31 Å) [octahedron, angles 83 to 95°]"}, "lowest_mixture_of_other_formulas": [{"formula": "Ba3Au", "space_group": "P6_322", "share_of_atoms": 0.333, "formation_energy_eV_per_atom": -0.436, "structure_is_from": "our own calculations"}, {"formula": "Ba2Au", "space_group": "Fd-3m", "share_of_atoms": 0.25, "formation_energy_eV_per_atom": -0.562, "structure_is_from": "Alexandria"}, {"formula": "Ba2Pd", "space_group": "R3m", "share_of_atoms": 0.25, "formation_energy_eV_per_atom": -0.452, "structure_is_from": "OQMD"}, {"formula": "BaAg", "space_group": "Pnma", "share_of_atoms": 0.167, "formation_energy_eV_per_atom": -0.267, "structure_is_from": "the Materials Project"}], "energy_above_that_mixture_meV_per_atom": 14}, "notes_on_the_results": {"notes": ["No lower state came from starting with parallel spins."]}, "run_times": {"relaxation_and_ground_state": ["The learned potential PET-MAD, first guess at the structure, which DFT may not use (12 atoms): 12 s on 4 vCPUs (AMD EPYC).", "r²SCAN single point, 2 runs (12 atoms): 19 s (60 k-points, light settings) and 76 s (3×3×3 k-mesh, spin-polarised) on 4 vCPUs (AMD EPYC).", "r²SCAN single point, 2 runs (12 atoms, 60 k-points, spin-polarised, light settings): 15 to 30 s each on 16 vCPUs (AMD EPYC).", "r²SCAN relaxation, 2 runs (12 atoms): 19 s (150 k-points, 2 steps) and 21 s (72 k-points, 5 steps) on 16 vCPUs (AMD EPYC).", "r²SCAN single point with band energies (12 atoms, 72 k-points, bands at 138 k-points): 25 s on 16 vCPUs (AMD EPYC).", "r²SCAN single point with density of states (12 atoms, 36 k-points, 288-point k-mesh for the density of states): 17 s on 16 vCPUs (AMD EPYC).", "r²SCAN+SOC single point with density of states (12 atoms, 36 k-points, 288-point k-mesh for the density of states): 92 s on 16 vCPUs (AMD EPYC).", "Together these used 66 vCPU-minutes."]}}